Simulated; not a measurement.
{"formula": "CsKPdF6", "space_group": "P3m1", "property": "refractive index and optical absorption", "method": {"name": "r²SCAN by independent particles, moved to HSE06's gap, without excitons, local fields, phonons or spin–orbit coupling", "program": "dft", "known_error": "In our tests on 54 crystals with direct gaps over 1.2 eV, it missed the refractive index measured below the gap by 3% on average, while Abbe numbers were about a quarter too high, and absorption near the edge was often only half the measured."}, "notes": ["If this gap lies between the filled and the empty d levels of Pd, excitations within that shell can absorb light far below it.", "The onsets share the error of HSE06's gap. We have no test on such crystals, and in our tests on nine compounds of Pd, Pt or Ir without moments, none an oxide, fluoride or chloride, HSE06 missed the measured gap by 0.3 eV on average, either way.", "The remaining notes are on the crystal's structure and ground state.", "In our tests on compounds of Rh, Ir, Pd, Pt or Au with oxygen or a halogen, the gap in r²SCAN was typically 30 to 50% narrower than HSE06's, which may itself be too wide."], "caution": "Some of these results are doubtful; see the notes after them.", "structure": {"cell": {"a": 5.977, "c": 5.056}, "sites": [["Cs", "1a", 0, 0, 0], ["K", "1b", "1/3", "2/3", 0.4691], ["Pd", "1c", "2/3", "1/3", 0.6808], ["F", "3d", 0.511, 0.489, 0.8887], ["F", "3d", 0.8205, 0.1795, 0.4696]], "relaxed_in": "r²SCAN", "starting_structure": "a calculated one from the Alexandria database"}, "values": {"refractive_index_at_long_wavelengths": 1.61, "electronic_permittivity": 2.6, "refractive_index_at_589_nm": 1.64, "refractive_index_at_589_nm_by_polarisation": {"across c": 1.65, "along c": 1.62}, "birefringence_at_long_wavelengths": 0.026, "birefringence_at_589_nm": 0.028, "abbe_number": 36, "onset_of_direct_absorption_at_1_per_μm_eV": 4.69, "onset_above_band_gap_eV": 0.11, "onset_of_direct_absorption_at_10_per_μm_eV": 6.03, "direct_absorption_at_589_nm_per_μm": 0, "efficiency_of_an_ideal_solar_cell_0.5_μm_thick_by_direct_absorption_percent": 0.0}, "ground_state": {"method": "r²SCAN", "program": "dft", "energy_above_hull_meV_per_atom": 21, "magnetic_order": "none"}, "notes_on_the_results": {"notes": ["Every transition is moved up by 1.78 eV, which makes the least direct gap 4.58 eV, as in HSE06. That is also its band gap, to within 0.02 eV.", "The transition across r²SCAN's least direct gap, at M, is forbidden or nearly so: its Kane energy 2|p|²/m is under 0.01 eV. The first transition at that point whose mean Kane energy is 1 eV or more lies 2.69 eV higher.", "The polarisations' onsets lie close together: their spread, from where one reaches 1 per μm to where all do, is 0.05 eV.", "Up to 12 eV, the mean ε₂, smoothed by 0.1 eV, has peaks of 0.20 at 4.8 eV, 4.9 at 6.5 eV, 10 at 7.6 eV and 0.14 at 8.8 eV.", "Spin–orbit coupling, which is left out, narrows the band gap by 0.06 eV, and may move the onsets by as much."]}, "run_times": {"this_property": ["HSE06 single point with band energies (9 atoms, 80 k-points, bands at 4 k-points): 26 s on 16 vCPUs (Intel Xeon).", "r²SCAN single point with independent-particle optics (9 atoms, 150 k-points, 76 bands, k·p interpolation between the k-points): 18 s on 4 vCPUs (AMD EPYC).", "r²SCAN single point with independent-particle optics (9 atoms, 150 k-points, 1 k-point for the optics, 21 empty bands): 9 s on 4 vCPUs (AMD EPYC).", "Together these used 8.7 vCPU-minutes."]}}